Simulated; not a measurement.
{"formula": "CuC8H16S4Br", "space_group": "I4", "property": "refractive index and optical absorption", "method": {"name": "r²SCAN+rVV10 by independent particles, moved to HSE06's gap, without excitons, local fields, phonons or spin–orbit coupling", "program": "dft", "known_error": "In our tests on three crystals of molecules or rare-gas atoms the refractive index was 6 to 9% too high, partly because their relaxed cells are denser than the measured ones."}, "notes": ["The onsets rest on HSE06's gap, which is too narrow in such crystals, and leave out excitons, which lower a real edge and so take back much of that error, or reverse it. In our two tests, that gap lay 0.3 and 0.4 eV above the measured edge of absorption.", "Coordinates of k are in the reciprocal axes of the conventional cell.", "The remaining notes are on the crystal's structure and ground state.", "r²SCAN binds monovalent Cu in halides too weakly against divalent Cu and the metal, by 0.3 to 0.5 eV for each Cu atom in our tests against measurement. So it makes the real CuCl, CuBr and CuI unstable, and halides with less Cu too stable.", "r²SCAN+rVV10 puts Cu's and Ag's filled d levels too high, so such a compound's gap is typically 0.6 to 1.1 eV too narrow, and can close."], "values": {"refractive_index_at_long_wavelengths": 1.84, "electronic_permittivity": 3.38, "refractive_index_at_589_nm": 1.87, "refractive_index_at_589_nm_by_polarisation": {"across c": 1.88, "along c": 1.86}, "birefringence_at_long_wavelengths": 0.014, "birefringence_at_589_nm": 0.016, "abbe_number": 36, "onset_of_direct_absorption_at_1_per_μm_eV": 4.04, "onset_above_band_gap_eV": 0.15, "onset_of_direct_absorption_at_10_per_μm_eV": 5.34, "direct_absorption_at_589_nm_per_μm": 0, "efficiency_of_an_ideal_solar_cell_0.5_μm_thick_by_direct_absorption_percent": 0.0}, "structure": {"cell": {"a": 8.629, "c": 8.153}, "sites": [["Cu", "2a", 0, 0, 0.0127], ["C", "8c", 0.118, 0.3185, 0.2223], ["C", "8c", 0.1832, 0.7865, 0.285], ["H", "8c", 0.0864, 0.3935, 0.3248], ["H", "8c", 0.1165, 0.8493, 0.3779], ["H", "8c", 0.1112, 0.6855, 0.6369], ["H", "8c", 0.1793, 0.2708, 0.8377], ["S", "8c", 0.057, 0.7363, 0.1151], ["Br", "2a", 0, 0, 0.7102]], "relaxed_in": "r²SCAN+rVV10", "starting_structure": "a measured one from the Crystallography Open Database"}, "ground_state": {"method": "r²SCAN+rVV10", "program": "dft", "energy_above_hull_meV_per_atom": 66, "magnetic_order": "none"}, "notes_on_the_results": {"notes": ["Every transition is moved up by 1.33 eV, which makes the least direct gap 3.99 eV, as in HSE06. The band gap in HSE06 is 3.89 eV, and without phonons nothing is absorbed between the two.", "The transition across r²SCAN+rVV10's least direct gap, at a point near k = (0, 0, 0.45), is weak: its Kane energy 2|p|²/m is 0.02 eV, as a mean over polarisations (0.00 across c and 0.05 along c). No transition at that point up to 3.0 eV higher has a mean Kane energy of 1 eV.", "The polarisations' onsets lie close together: their spread, from where one reaches 1 per μm to where all do, is 0.01 eV.", "Up to 11 eV, the mean ε₂, smoothed by 0.1 eV, has peaks of 0.34 at 4.9 eV, 1.6 at 6.0 eV, 4.6 at 8.5 eV and 4.1 at 9.2 eV."]}, "run_times": {"this_property": ["HSE06 single point with band energies (30 atoms, 3×3×3 k-mesh, bands at 7 k-points): 22 s on 16 vCPUs (AMD EPYC).", "r²SCAN+rVV10 single point with independent-particle optics (30 atoms, 4×4×4 k-mesh, 123 bands, k·p interpolation between the k-points): 57 s on 4 vCPUs (AMD EPYC).", "r²SCAN+rVV10 single point with independent-particle optics (30 atoms, 4×4×4 k-mesh, 1 k-point for the optics, 43 empty bands): 14 s on 16 vCPUs (AMD EPYC).", "Together these used 13 vCPU-minutes."]}}